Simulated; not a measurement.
{"formula": "CaPdGa4", "space_group": "Pmma", "property": "Bader charges", "method": {"name": "r²SCAN, with Bader's analysis of the density", "program": "our DFT code", "known_error": "In our tests on over 100 crystals, our DFT code's and VASP's mean charges of an element differed by 0.01 e in the median, and by about 0.3 e at most, in perchlorates, where our DFT code's match a calculation with all the electrons."}, "notes": ["Sites are numbered by element in the order of the structure's list, and are given only where an element's atoms differ by 0.05 e or more.", "A Bader charge is not an oxidation state: in a salt it's usually smaller, and in an alloy it also counts how the atoms share the space.", "Our own script averages the atoms' charges, and gives any maximum of the density on a bond between two like atoms of a non-metal or metalloid to those atoms.", "Electrons between the atoms, as in an electride, count as an atom's unless the density has a maximum there."], "caution": "The crystal's structure or ground state is in some doubt; see the notes after the results.", "values": {"mean_charges_e": {"Ca": 1.36, "Pd": -1.02, "Ga": -0.08}, "charges_of_unlike_sites_e": {"Ga1": 0.16, "Ga2": -0.18, "Ga3": -0.16}, "mean_basin_volumes_Å3": {"Ca": 14.0, "Pd": 20.4, "Ga": 19.3}}, "structure": {"cell": {"a": 7.713, "b": 4.087, "c": 7.076}, "sites": [["Ca", "2e", 0.25, 0, 0.3798], ["Pd", "2e", 0.25, 0, 0.7961], ["Ga", "2a", 0, 0, 0], ["Ga", "2f", 0.25, 0.5, 0.0615], ["Ga", "4j", 0.0573, 0.5, 0.6885]], "relaxed_in": "r²SCAN", "starting_structure": "a calculated one from the Alexandria database"}, "ground_state": {"method": "r²SCAN", "program": "our DFT code", "energy_above_hull_meV_per_atom": 95, "magnetic_order": "none"}, "notes_on_the_results": {"notes": ["The remaining notes are on the crystal's structure and ground state.", "Another structure of this formula, one built by analogy with a form of CaPdIn₄, in space group Cmcm, lies 50 meV per atom below the crystal."]}, "run_times": {"this_property": ["Our DFT code, r²SCAN single point with Bader charges (12 atoms, 400 k-points): 25 s on 16 vCPUs (Intel Xeon)."]}}